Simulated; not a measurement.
{"series": "Non-metal atoms through monolayer h-BN with a four-atom hole (one N and its three neighbours) whose 6 rim atoms are replaced by O", "what_changes": "the atom", "about": "These values are gathered from the members' own records, and the series may have further members that aren't given here. A pair of members is compared in the methods that have both. The methods disagree on it if two put it in opposite orders, each by more than any stated margin, and it's otherwise too close to tell if one is within that margin. Signs are counted likewise. A percentage is null where the mean size is within the margin. Agreement between methods doesn't show that they're right.", "quantities": [{"quantity": "the barrier for one neutral atom to pass through, from where it lands on the upper face (0 where it falls into the opening; a low one can hide a deep trap, as it leaves out the energy to get away), in eV", "methods_and_checks": ["Plane-wave PAW DFT in VASP 6.6.1, on a neutral, free-standing sheet. r²SCAN+rVV10 (in TaS₂ and NbS₂, rev-vdW-DF2) relaxed the minima and paths, which the learned potential PET-MAD-S 1.6 proposed, and the other functionals are single points at its structures. Energies are static, with no zero-point terms. This kind missed its only measured barrier: r²SCAN+rVV10 gives 4.2 eV for H through flat graphene, four times the 1.0 eV that one lab infers for it (Sun et al., arXiv:1912.09220), perhaps of another process. H's binding to graphene is within 3% of a value inferred from its lifetime on graphite, and Si's bond in graphene's vacancy within 4% of its imaged length. Six of seven observed sites or moments are right. The exception is H on h-BN, which is seen on B in a thin film, and here rests unbonded. Nothing is checked for the chalcogenides, or for a barrier at a defect. The search can miss a lower path or minimum. Two random cases that were searched again, harder and from another seed, gave the same within 1 meV, which is too few to say how often. The cell's size is still untested for atoms. The other functionals are at the main one's lattice constant, so part of their spread is strain. In graphene and h-BN, RPBE gains about 0.8 eV for each Å by which the sheet's bonds lengthen in all, which can be most of a low barrier, and rev-vdW-DF2 a third of that. "], "members": [{"member": "H", "r²SCAN+rVV10": 0.11, "HSE06+D3(BJ)": 0.16, "rev-vdW-DF2": 0.14, "RPBE+D3(0)": 0.15}, {"member": "B", "note": "The top lies outside the sheet, so the barrier is that of getting off the landing, and not the opening's own. The atom passes that with no covalent bond, and its highest image there lies at about -0.12 eV from the free atom, in r²SCAN+rVV10 on the quicker settings. The guest is one of the sheet's own elements, so it can fill an empty site, or change places with one of the sheet's atoms. Only its own passage was searched, and such an exchange may be far easier, so no rate is given.", "r²SCAN+rVV10": 2.37, "HSE06+D3(BJ)": 2.33, "rev-vdW-DF2": 2.38, "RPBE+D3(0)": 2.43}, {"member": "C", "note": "From above the atom relaxes as far as it does from below, so no barrier was found on the way in. What holds it back is the depth of its minimum. In r²SCAN+rVV10 the opening holds the atom 2.5 eV more tightly than the perfect sheet's face does, so getting away costs more than passing. At the landing from above the guest has pulled one of the sheet's atoms from its place.", "r²SCAN+rVV10": 0.0}, {"member": "N", "note": "In r²SCAN+rVV10 the top lies 0.4 eV over the free atom, so a landed atom leaves the sheet more easily than it passes, unless leaving has as high a barrier, which wasn't calculated. The guest is one of the sheet's own elements, so it can fill an empty site, or change places with one of the sheet's atoms. Only its own passage was searched, and such an exchange may be far easier, so no rate is given. At the top the sheet's bonds are 0.12 Å shorter in all than at the landing. By a fit across our cases, that alone raises RPBE+D3(0)'s value by about 0.1 eV, as the sheet isn't at its own lattice constant, so the spread here isn't that of the fully relaxed methods.", "r²SCAN+rVV10": 0.48, "HSE06+D3(BJ)": 0.55, "rev-vdW-DF2": 0.54, "RPBE+D3(0)": 0.7}, {"member": "O", "note": "The top lies outside the sheet, so the barrier is that of getting off the landing, and not the opening's own. The atom passes that with no covalent bond, and its highest image there lies at about -0.18 eV from the free atom, in r²SCAN+rVV10 on the quicker settings. In r²SCAN+rVV10 the cell's moment is 0 μB at the upper landing and 2 at the top, so the barrier assumes that the spin changes freely on the way. The guest is one of the sheet's own elements, so it can fill an empty site, or change places with one of the sheet's atoms. Only its own passage was searched, and such an exchange may be far easier, so no rate is given.", "r²SCAN+rVV10": 1.77, "HSE06+D3(BJ)": 1.7, "rev-vdW-DF2": 2.19, "RPBE+D3(0)": 1.95}, {"member": "F", "note": "At the top the sheet's bonds are 0.34 Å shorter in all than at the landing. By a fit across our cases, that alone raises RPBE+D3(0)'s value by about 0.3 eV, as the sheet isn't at its own lattice constant, so the spread here isn't that of the fully relaxed methods.", "r²SCAN+rVV10": 1.7, "HSE06+D3(BJ)": 1.49, "rev-vdW-DF2": 1.99, "RPBE+D3(0)": 1.9}, {"member": "Si", "note": "There is no barrier to give, as no path gave a reliable top."}, {"member": "P", "note": "In r²SCAN+rVV10 the top lies 1.8 eV over the free atom, so a landed atom leaves the sheet more easily than it passes, unless leaving has as high a barrier, which wasn't calculated. In r²SCAN+rVV10 the cell's moment is 3 μB at the upper landing and 1 at the top, so the barrier assumes that the spin changes freely on the way.", "r²SCAN+rVV10": 1.95, "HSE06+D3(BJ)": 1.98, "rev-vdW-DF2": 1.82, "RPBE+D3(0)": 2.16}, {"member": "S", "note": "In r²SCAN+rVV10 the top lies 0.6 eV over the free atom, so a landed atom leaves the sheet more easily than it passes, unless leaving has as high a barrier, which wasn't calculated. Another proposed path gave no reliable top, and could be lower. At the top the sheet's bonds are 0.17 Å shorter in all than at the landing. By a fit across our cases, that alone raises RPBE+D3(0)'s value by about 0.1 eV, as the sheet isn't at its own lattice constant, so the spread here isn't that of the fully relaxed methods.", "r²SCAN+rVV10": 0.89, "HSE06+D3(BJ)": 0.98, "rev-vdW-DF2": 0.91, "RPBE+D3(0)": 1.3}, {"member": "Cl", "note": "A trap lies on the path, out of which the atom has to climb about 1.4 eV in r²SCAN+rVV10, more than the barrier from above. In r²SCAN+rVV10 the top lies 0.8 eV over the free atom, so a landed atom leaves the sheet more easily than it passes, unless leaving has as high a barrier, which wasn't calculated.", "r²SCAN+rVV10": 1.18, "HSE06+D3(BJ)": 1.25, "rev-vdW-DF2": 1.24, "RPBE+D3(0)": 1.47}, {"member": "Se", "note": "In r²SCAN+rVV10 the top lies 1.1 eV over the free atom, so a landed atom leaves the sheet more easily than it passes, unless leaving has as high a barrier, which wasn't calculated.", "r²SCAN+rVV10": 1.32, "HSE06+D3(BJ)": 1.41, "rev-vdW-DF2": 1.3, "RPBE+D3(0)": 1.71}, {"member": "Br", "note": "In r²SCAN+rVV10 the top lies 1.4 eV over the free atom, so a landed atom leaves the sheet more easily than it passes, unless leaving has as high a barrier, which wasn't calculated.", "r²SCAN+rVV10": 1.71, "HSE06+D3(BJ)": 1.79, "rev-vdW-DF2": 1.68, "RPBE+D3(0)": 1.96}], "agreement": {"margin": 0.1, "all methods": {"on_each_member's_sign": {"agree": 10, "disagree": 0}, "on_each_pair's_order": {"agree": 38, "disagree": 3, "too_close_to_tell": 4}}, "HSE06+D3(BJ) against r²SCAN+rVV10": {"on_each_member's_sign": {"agree": 10, "disagree": 0}, "on_each_pair's_order": {"agree": 41, "disagree": 0, "too_close_to_tell": 4}, "mean_difference": 0.016, "mean_absolute_difference_as_percent_of_the_mean_size": 5.9, "mean_absolute_difference_in_changes_between_members_as_percent_of_their_mean_size": 12.3}, "rev-vdW-DF2 against r²SCAN+rVV10": {"on_each_member's_sign": {"agree": 10, "disagree": 0}, "on_each_pair's_order": {"agree": 39, "disagree": 2, "too_close_to_tell": 4}, "mean_difference": 0.071, "mean_absolute_difference_as_percent_of_the_mean_size": 7.9, "mean_absolute_difference_in_changes_between_members_as_percent_of_their_mean_size": 20.9}, "RPBE+D3(0) against r²SCAN+rVV10": {"on_each_member's_sign": {"agree": 10, "disagree": 0}, "on_each_pair's_order": {"agree": 42, "disagree": 0, "too_close_to_tell": 3}, "mean_difference": 0.225, "mean_absolute_difference_as_percent_of_the_mean_size": 16.7, "mean_absolute_difference_in_changes_between_members_as_percent_of_their_mean_size": 17.2}}}, {"quantity": "the atom's binding energy in the deepest minimum that was found at the opening with the sheet's atoms in their places, from the free atom (positive where it binds), in eV", "methods_and_checks": ["Plane-wave PAW DFT in VASP 6.6.1, on a neutral, free-standing sheet. r²SCAN+rVV10 (in TaS₂ and NbS₂, rev-vdW-DF2) relaxed the minima and paths, which the learned potential PET-MAD-S 1.6 proposed, and the other functionals are single points at its structures. Energies are static, with no zero-point terms. This kind missed its only measured barrier: r²SCAN+rVV10 gives 4.2 eV for H through flat graphene, four times the 1.0 eV that one lab infers for it (Sun et al., arXiv:1912.09220), perhaps of another process. H's binding to graphene is within 3% of a value inferred from its lifetime on graphite, and Si's bond in graphene's vacancy within 4% of its imaged length. Six of seven observed sites or moments are right. The exception is H on h-BN, which is seen on B in a thin film, and here rests unbonded. Nothing is checked for the chalcogenides, or for a barrier at a defect. The search can miss a lower path or minimum. Two random cases that were searched again, harder and from another seed, gave the same within 1 meV, which is too few to say how often. The cell's size is still untested for atoms. The other functionals are at the main one's lattice constant, so part of their spread is strain. In graphene and h-BN, RPBE gains about 0.8 eV for each Å by which the sheet's bonds lengthen in all, which can be most of a low barrier, and rev-vdW-DF2 a third of that. "], "members": [{"member": "H", "r²SCAN+rVV10": 0.08, "HSE06+D3(BJ)": 0.03, "rev-vdW-DF2": 0.08, "RPBE+D3(0)": 0.04}, {"member": "B", "r²SCAN+rVV10": 2.51, "HSE06+D3(BJ)": 2.43, "rev-vdW-DF2": 2.47, "RPBE+D3(0)": 2.45}, {"member": "C", "note": "At the landing from above the guest has pulled one of the sheet's atoms from its place.", "r²SCAN+rVV10": 3.58, "HSE06+D3(BJ)": 3.7, "rev-vdW-DF2": 3.89, "RPBE+D3(0)": 3.86}, {"member": "N", "note": "In r²SCAN+rVV10 a minimum with an atom of the sheet out of its place lies 0.93 eV deeper.", "r²SCAN+rVV10": 0.11, "HSE06+D3(BJ)": 0.08, "rev-vdW-DF2": 0.11, "RPBE+D3(0)": 0.08}, {"member": "O", "r²SCAN+rVV10": 1.92, "HSE06+D3(BJ)": 1.73, "rev-vdW-DF2": 2.34, "RPBE+D3(0)": 2.01}, {"member": "F", "r²SCAN+rVV10": 1.83, "HSE06+D3(BJ)": 1.38, "rev-vdW-DF2": 2.19, "RPBE+D3(0)": 1.91}, {"member": "Si", "r²SCAN+rVV10": 0.59, "HSE06+D3(BJ)": 0.57, "rev-vdW-DF2": 0.83, "RPBE+D3(0)": 0.58}, {"member": "P", "r²SCAN+rVV10": 0.17, "HSE06+D3(BJ)": 0.18, "rev-vdW-DF2": 0.19, "RPBE+D3(0)": 0.14}, {"member": "S", "note": "Another proposed path gave no reliable top, and could be lower.", "r²SCAN+rVV10": 0.24, "HSE06+D3(BJ)": 0.21, "rev-vdW-DF2": 0.24, "RPBE+D3(0)": 0.2}, {"member": "Cl", "note": "In r²SCAN+rVV10 a minimum away from the opening lies 0.25 eV deeper.", "r²SCAN+rVV10": 0.35, "HSE06+D3(BJ)": 0.23, "rev-vdW-DF2": 0.42, "RPBE+D3(0)": 0.32}, {"member": "Se", "note": "In r²SCAN+rVV10 a minimum away from the opening lies 0.21 eV deeper.", "r²SCAN+rVV10": 0.26, "HSE06+D3(BJ)": 0.25, "rev-vdW-DF2": 0.27, "RPBE+D3(0)": 0.22}, {"member": "Br", "note": "In r²SCAN+rVV10 a minimum away from the opening lies 0.18 eV deeper.", "r²SCAN+rVV10": 0.32, "HSE06+D3(BJ)": 0.26, "rev-vdW-DF2": 0.34, "RPBE+D3(0)": 0.28}], "agreement": {"margin": 0.1, "all methods": {"on_each_member's_sign": {"agree": 10, "disagree": 0, "too_close_to_tell": 2}, "on_each_pair's_order": {"agree": 52, "disagree": 0, "too_close_to_tell": 14}}, "HSE06+D3(BJ) against r²SCAN+rVV10": {"on_each_member's_sign": {"agree": 10, "disagree": 0, "too_close_to_tell": 2}, "on_each_pair's_order": {"agree": 52, "disagree": 0, "too_close_to_tell": 14}, "mean_difference": -0.0758, "mean_absolute_difference_as_percent_of_the_mean_size": 9.8, "mean_absolute_difference_in_changes_between_members_as_percent_of_their_mean_size": 11.4}, "rev-vdW-DF2 against r²SCAN+rVV10": {"on_each_member's_sign": {"agree": 11, "disagree": 0, "too_close_to_tell": 1}, "on_each_pair's_order": {"agree": 55, "disagree": 0, "too_close_to_tell": 11}, "mean_difference": 0.118, "mean_absolute_difference_as_percent_of_the_mean_size": 12.5, "mean_absolute_difference_in_changes_between_members_as_percent_of_their_mean_size": 14.6}, "RPBE+D3(0) against r²SCAN+rVV10": {"on_each_member's_sign": {"agree": 10, "disagree": 0, "too_close_to_tell": 2}, "on_each_pair's_order": {"agree": 55, "disagree": 0, "too_close_to_tell": 11}, "mean_difference": 0.0108, "mean_absolute_difference_as_percent_of_the_mean_size": 6.4, "mean_absolute_difference_in_changes_between_members_as_percent_of_their_mean_size": 7.3}}}]}